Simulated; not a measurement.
{"film": "amorphous Al₂O₃", "gas": "CH₃OH", "bond": "Al–O", "reaction": "Al–O + CH₃OH → Al–OCH₃ + H–O", "method": "Plane-wave PAW DFT in VASP 6.6.1, at Γ, in fixed periodic cells with one molecule and no spin. The learned potential PET-MAD, with D3(BJ), proposed paths from each bond's roomiest sides, chose the bonds that DFT repeats, and chose the optimiser's steps. r²SCAN+rVV10 converged every minimum and saddle on its own forces at 400 eV, and relaxed down both sides of each saddle. Vibrations, and the energies that an outcome or a doubt quotes, are also at those settings. The other energies are single points at those structures, at 600 eV and with harder PAW datasets for most non-metals, in r²SCAN+rVV10, r²SCAN, rev-vdW-DF2 and PBE0-D3(BJ), of which the last three may prefer other structures. The top and the products were also tried as a triplet and with opposed spins, in r²SCAN+rVV10.", "cells": "The film is modelled by 6 periodic cells, with no surface, which were chosen from 8 for a low energy and a wide gap. First the learned potential PET-MAD-S 1.6 quenched them from the melt at a median of about 60 K/ps, with springs to keep hot anions from pairing. r²SCAN, in an earlier build of our DFT code, then aged each by keeping whichever of over 100 local disturbances lowered it, and r²SCAN+rVV10 relaxed it to zero stress. This record uses 3 of them, with their atoms relaxed again in VASP.", "atoms_in_a_cell": {"Al": 44, "O": 66}, "check_against_measurements": "These reactions missed our check against the literature, which is thin, and covers only H₂O and H₂ at Si–O, Ge–O, Si–Si and Si–N. With zero-point energies, r²SCAN+rVV10's lowest energies of reaction were 0.5 to 1.6 eV under four measured enthalpies, in silica, a sodium silicate and amorphous silicon, with one sign right. That mean error of 1.1 eV, or 530% of their size, misses both our first mark of 35% and the looser 0.3 eV that replaced it. Looking afterwards, we found each measured value between our lowest and typical ones, so these quickly made cells' most strained bonds are probably weaker than those that such measurements see. Only two of three measured orders were right, as H₂ came out harder to free from silicon than from its nitride. Two barriers met their mark of 25% on average, which says little: H₂'s release from silicon was 36% too high, and SiO₂'s typical barrier for H₂O matched a value that a model only extrapolates from the growth of cracks.", "known_errors": "In 14 such reactions of small molecules, all four functionals put the top too low against CCSD(T), by 0.16 to 0.23 eV on average (12 to 18%). So their agreement doesn't bound the error, and a rate may be 10³ to 10⁴ times too high at 25 °C, though tunnelling would raise the true one. Their energies of reaction were 0.03 to 0.05 eV off (4 to 8%). At 26 bonds in films, none of them a sulphide or selenide, our second DFT code agreed in r²SCAN+rVV10 to about 0.01 eV (1 to 2%). So did a 2×2×2 mesh, but for In₂O₃ and silicon's Si–Si, where it was 0.05 to 0.08 eV higher (3 to 13%). The search can miss the molecule's lowest pose near a bond, which leaves a barrier too low. The rest is by the learned potential. In a cell twice as wide, tops moved by 0.05 eV on average (3%) and products by 0.08 eV (13%), mostly down. The choice of random bonds leaves a typical value unsure by about 0.2 eV (11% of a top, and 27% of an energy of reaction), and a lowest value depends on these cells' few most strained bonds. The search is less sure in a film with a metal. In three of six such cases, twice the effort found a top or products 0.3 to 0.4 eV lower (about half the lowest values' mean size). It moved medians by up to 0.4 eV (45% of their mean size) for H₂O, and by up to 1.9 eV (160%) for HBr in Al₂O₃, so a large molecule's typical values in a dense film mean little.", "definitions": "The molecule H–Y splits across one of the film's bonds M–X, to give M–Y and X–H. Here M is Al, X is O, and Y is the molecule's O. At a metal, Y usually ends among several cations, of which M is only one and needn't be the nearest, so a film's different bonds can give much the same products. Energies over the free gas include the strain of making room in a cell of fixed volume, which a surface would spare, and which can outweigh the bonds' own energies in a dense film or for a large molecule. The molecule reacts alone, inside the film. A second molecule, a surface, a charge or a radical can lower the barrier greatly. Other reactions, as where H goes to an atom that isn't bonded to M, weren't searched, and may be easier or end lower. These products too may lie lower once they have moved further apart. The top is the path's highest saddle, and the barrier counts from the lowest minimum found before it, which is usually the intact molecule near the bond or bound to M. Its way through the film to that minimum isn't included, and may be the slower step. The potential also proposed other forms of the molecule and of the products near the path's two ends, and the ways between those and the path weren't followed. The energy of reaction is that of the products' lowest form found. Where the film relaxed lower once the gas was taken away, energies count from that. Rates are for one bond, by harmonic transition-state theory, with no tunnelling or back reaction. Only the molecule, M, X and X's own H vibrate, none more softly than 60 cm⁻¹. A prefactor goes with the barrier as given, and so holds the zero-point term. The rate at 1 bar is the rate once there times the chance that a molecule is there, in equilibrium with an ideal gas, and free energies have each gas at 1 bar. The film needn't last at these temperatures.", "search": "The cells have 610 such bonds. The potential searched 24 at random, and 24 more whose tops or products were their cell's lowest in a quicker look at the rest. At the random ones it found a saddle at 12, the molecule splitting at another bond first at 5, products that didn't last at 4, no path at 2 and the molecule falling apart once it was put there at 1. Those counts aren't DFT's. At each bond with a barrier the potential then tried eight more poses of the intact molecule, and any in which the film had moved far or settled was passed over. DFT relaxed the lowest if it looked likely to add at least 0.08 eV and a tenth to the barrier, beyond any lasting change of the film at the path's start. ", "summary_eV": {"the lowest top over the free gas": {"r²SCAN+rVV10": 1.09, "r²SCAN": 1.59, "rev-vdW-DF2": 1.4, "PBE0-D3(BJ)": 1.03, "note": "Of the 6 bonds studied, the molecule splits at another bond first at 1 and falls apart with no barrier once it's put there at 1. The lowest start with no barrier lies about 1.2 eV over the free gas, in r²SCAN+rVV10. By the potential, the molecule splits at another bond first at 5 of 24 random bonds, so it may have easier ways to react. M and X stay bonded. The path's own end is only 0.01 eV under its top, so the way on to the products' lowest form may pass higher."}, "the barrier at the bond with the lowest top": {"r²SCAN+rVV10": 0.05, "r²SCAN": 0.04, "rev-vdW-DF2": 0.03, "PBE0-D3(BJ)": 0.06, "note": "Of the 6 bonds studied, the molecule splits at another bond first at 1 and falls apart with no barrier once it's put there at 1. By the potential, the molecule splits at another bond first at 5 of 24 random bonds, so it may have easier ways to react. M and X stay bonded. The path's own end is only 0.01 eV under its top, so the way on to the products' lowest form may pass higher."}, "the lowest energy of reaction": {"r²SCAN+rVV10": -0.11, "r²SCAN": 0.37, "rev-vdW-DF2": 0.42, "PBE0-D3(BJ)": -0.22, "note": "M and X stay bonded."}, "a typical top over the free gas": {"r²SCAN+rVV10": 4.63, "r²SCAN": 5.17, "rev-vdW-DF2": 4.69, "PBE0-D3(BJ)": 4.6, "note": "It's over 2 bonds. The potential found a path of this reaction's own at only 13 of 24 random bonds. Of the 3 typical bonds studied, the molecule splits at another bond first at 1. M and X stay bonded at 1 of them. A doubt at one of them: With the gas taken from the path's start, the film relaxes to a form 0.18 eV over its first, so energies over the bare film may be too high by as much, and the barrier off by as much. A doubt at one of them: With the gas taken from the path's start, the film relaxes to a form 0.43 eV over its first, so energies over the bare film may be too high by as much, and the barrier off by as much. The path's stretches weren't all joined by saddles' own descents, so it may have a further hump."}, "a typical barrier": {"note": "None is given at a metal, where it would mostly measure dragging a bound molecule from another cation to a crowded bond."}, "a typical energy of reaction": {"r²SCAN+rVV10": 3.16, "r²SCAN": 3.69, "rev-vdW-DF2": 3.39, "PBE0-D3(BJ)": 3.09, "note": "It's over 3 bonds. The potential found a path of this reaction's own at only 13 of 24 random bonds. M and X stay bonded at 1 of them. A doubt at one of them: With the gas taken from the path's start, the film relaxes to a form 0.18 eV over its first, so energies over the bare film may be too high by as much, and the barrier off by as much. A doubt at one of them: With the gas taken from the path's start, the film relaxes to a form 0.43 eV over its first, so energies over the bare film may be too high by as much, and the barrier off by as much."}}, "methods_agree_on": {"the sign of the lowest energy of reaction": false, "the sign of a typical energy of reaction": true, "the order of the bonds' tops": true, "the order of their energies of reaction": true}, "bonds": [{"cell": 1, "atoms_M_and_X": [42, 63], "chosen_for": "being typical", "outcome": "The path has one saddle. The barrier counts from another minimum of the molecule's, which lies 0.50 eV under the path's start. The molecule rests on another atom than M, and the barrier includes its move from there, where it may split more easily. M and X stay bonded in the products.", "over_the_free_gas_and_the_bare_film_eV": {"before the top": {"r²SCAN+rVV10": 2.2, "r²SCAN": 2.69, "rev-vdW-DF2": 2.61, "PBE0-D3(BJ)": 2.05}, "top": {"r²SCAN+rVV10": 4.21, "r²SCAN": 4.73, "rev-vdW-DF2": 4.42, "PBE0-D3(BJ)": 4.14}, "products": {"r²SCAN+rVV10": 3.35, "r²SCAN": 3.86, "rev-vdW-DF2": 3.66, "PBE0-D3(BJ)": 3.25}}, "barrier_eV": {"r²SCAN+rVV10": 2.01, "r²SCAN": 2.04, "rev-vdW-DF2": 1.81, "PBE0-D3(BJ)": 2.09}, "r²SCAN+rVV10": {"zero-point_energies_to_add_eV": {"before the top": 0.18, "top": 0.05, "products": 0.15}, "top's_imaginary_wavenumber_with_the_rest_of_the_film_held_per_cm": 1134, "bare_film": {"M's_neighbours_Å": "O 1.81, O 1.82, O 1.85, O 1.88, O 1.91", "X's_neighbours_Å": "Al 1.78, Al 1.90, Al 1.91, Al 2.30", "angles_at_X_from_M_degrees": [91, 92, 156], "distances_Å": {"M–X": 1.91}, "Bader_charges": {"M": 2.5, "X": -1.68}, "gap_at_Γ_eV": {"r²SCAN+rVV10": 4.46, "PBE0-D3(BJ)": 6.4}}, "before the top": {"distances_Å": {"M–X": 1.86, "M–Y": 2.93, "Y–H": 1.05, "X–H": 3.9}, "Bader_charges": {"M": 2.5, "X": -1.66, "Y": -1.33, "H": 0.67}, "Y's_neighbours_Å": "H 1.05, C 1.43, Al 1.87", "other_bonds_changed": {"made": {"Al–O(Y)": 1}, "parted": {"Al–O": 1}}, "gap_at_Γ_eV": {"r²SCAN+rVV10": 4.55, "PBE0-D3(BJ)": 6.47}}, "top": {"distances_Å": {"M–X": 1.9, "M–Y": 1.94, "Y–H": 1.17, "X–H": 1.34}, "Bader_charges": {"M": 2.51, "X": -1.58, "Y": -1.34, "H": 0.62}, "other_bonds_changed": {"made": {"Al–O": 2}, "parted": {"Al–O(X)": 1, "Al–O": 1}}, "gap_at_Γ_eV": {"r²SCAN+rVV10": 4.24, "PBE0-D3(BJ)": 6.16}}, "products": {"distances_Å": {"M–X": 1.94, "M–Y": 1.91, "Y–H": 2.15, "X–H": 0.98}, "Bader_charges": {"M": 2.52, "X": -1.53, "Y": -1.39, "H": 0.64}, "Y's_neighbours_Å": "C 1.37, Al 1.91, Al 2.05", "other_bonds_changed": {"made": {"Al–O": 2, "Al–O(Y)": 1}, "parted": {"Al–O(X)": 1, "Al–O": 1}}, "gap_at_Γ_eV": {"r²SCAN+rVV10": 4.04, "PBE0-D3(BJ)": 5.94}}, "atoms_about_M_at_the_top_Å": "Al(M) 0.00 0.00 0.00; O 1.19 -1.25 0.51; O -1.31 -1.12 -0.54; O 1.17 1.43 0.39; O(X) 0.40 0.13 -1.85; H(H) -0.42 1.13 -1.51; O -0.94 -0.11 1.69; O(Y) -1.27 1.28 -0.71; H -1.14 1.87 1.23; C -1.60 2.17 0.31; Al -2.46 -0.88 0.76; Al 0.66 -1.32 2.32; Al -1.09 -1.31 -2.31; Al 2.54 -1.17 -0.71; O 0.25 -2.54 -2.00; H -1.15 3.11 0.10; H -2.68 2.15 0.50; Al 1.57 0.24 -3.18; O -2.01 0.38 -3.02; O -3.68 0.19 -0.20; Al -3.24 0.92 -1.81; O 2.87 -0.92 -2.52; O 2.41 1.78 -2.58; O -3.10 2.67 -1.76; O 0.48 1.37 -4.23; Al -1.28 1.66 -4.18", "rates": {"25 °C": {"log10_prefactor_per_s": 14.9, "log10_rate_once_there_per_s": -19.0, "log10_rate_at_1_bar_per_s": -69.3, "its_range_over_the_methods": [-78.0, -68.1], "free_energy_of_reaction_eV": 4.09}, "400 °C": {"log10_prefactor_per_s": 14.1, "log10_rate_once_there_per_s": -0.9, "log10_rate_at_1_bar_per_s": -29.3, "its_range_over_the_methods": [-33.2, -28.8], "free_energy_of_reaction_eV": 4.88}, "900 °C": {"log10_prefactor_per_s": 14.0, "log10_rate_once_there_per_s": 5.3, "log10_rate_at_1_bar_per_s": -15.6, "its_range_over_the_methods": [-17.8, -15.3], "free_energy_of_reaction_eV": 5.9}}}, "doubts": ["Some of these results are doubtful; see the notes after them."], "notes_on_the_results": {"doubts": ["With the gas taken from the path's start, the film relaxes to a form 0.18 eV over its first, so energies over the bare film may be too high by as much, and the barrier off by as much."]}}, {"cell": 2, "atoms_M_and_X": [35, 76], "chosen_for": "being typical", "outcome": "By DFT, the molecule splits at another bond first, so only these products are given, as DFT relaxed them from the potential's.", "over_the_free_gas_and_the_bare_film_eV": {"products": {"r²SCAN+rVV10": 1.99, "r²SCAN": 2.52, "rev-vdW-DF2": 2.33, "PBE0-D3(BJ)": 1.95}}, "r²SCAN+rVV10": {"zero-point_energies_to_add_eV": {"products": 0.16}, "bare_film": {"M's_neighbours_Å": "O 1.77, O 1.81, O 1.83, O 1.88, O 1.89", "X's_neighbours_Å": "Al 1.77, Al 1.79, Al 1.80", "angles_at_X_from_M_degrees": [127, 130], "distances_Å": {"M–X": 1.77}, "Bader_charges": {"M": 2.5, "X": -1.67}, "gap_at_Γ_eV": {"r²SCAN+rVV10": 4.36, "PBE0-D3(BJ)": 6.29}}, "products": {"distances_Å": {"M–X": 2.9, "M–Y": 1.85, "Y–H": 3.31, "X–H": 0.97}, "Bader_charges": {"M": 2.49, "X": -1.48, "Y": -1.43, "H": 0.63}, "Y's_neighbours_Å": "C 1.45, Al 1.85, Al 1.85", "other_bonds_changed": {"made": {"Al–O": 4, "Al–O(Y)": 1, "Al–O(X)": 1}, "parted": {"Al–O(X)": 1, "Al–O": 1}}, "gap_at_Γ_eV": {"r²SCAN+rVV10": 4.48, "PBE0-D3(BJ)": 6.39}}, "atoms_about_M_in_the_products_Å": "Al(M) 0.00 0.00 0.00; O 0.03 -0.64 -1.66; O 0.13 0.23 1.77; O -0.95 -1.53 0.32; O 1.70 0.66 -0.28; O(Y) -1.18 1.35 -0.46; Al -1.07 -1.15 2.06; Al -0.39 -2.37 -1.15; Al 0.85 0.57 -2.60; O(X) -2.38 0.18 1.64; Al 1.52 2.50 -0.09; C -1.54 1.72 -1.82; H -1.29 0.93 -2.52; Al -2.87 1.25 0.29; O 1.13 2.24 -1.99; Al -0.03 1.69 2.74; H -1.12 2.70 -2.05; H(H) -2.49 0.64 2.49; O -3.60 0.02 -0.81; H -2.61 1.83 -1.91; O -1.30 2.78 2.27; O 0.18 3.84 0.00; Al -1.33 3.71 0.86; O -2.48 -1.83 2.90; O -2.78 3.21 -0.05; O -1.04 0.61 4.11; O -4.09 1.86 1.47; Al -5.04 0.77 2.43; O -4.19 0.55 4.12", "rates": {"25 °C": {"free_energy_of_reaction_eV": 2.74}, "400 °C": {"free_energy_of_reaction_eV": 3.53}, "900 °C": {"free_energy_of_reaction_eV": 4.55}}}}, {"cell": 2, "atoms_M_and_X": [39, 59], "chosen_for": "a low top", "outcome": "The path has one saddle. The barrier counts from another minimum of the molecule's, which lies 0.20 eV under the path's start. The molecule rests on another atom than M, and the barrier includes its move from there, where it may split more easily. M and X stay bonded in the products.", "over_the_free_gas_and_the_bare_film_eV": {"before the top": {"r²SCAN+rVV10": 0.82, "r²SCAN": 1.33, "rev-vdW-DF2": 1.24, "PBE0-D3(BJ)": 0.78}, "top": {"r²SCAN+rVV10": 1.15, "r²SCAN": 1.65, "rev-vdW-DF2": 1.59, "PBE0-D3(BJ)": 1.11}, "products": {"r²SCAN+rVV10": 0.66, "r²SCAN": 1.17, "rev-vdW-DF2": 1.1, "PBE0-D3(BJ)": 0.61}}, "barrier_eV": {"r²SCAN+rVV10": 0.33, "r²SCAN": 0.32, "rev-vdW-DF2": 0.35, "PBE0-D3(BJ)": 0.33}, "r²SCAN+rVV10": {"zero-point_energies_to_add_eV": {"before the top": 0.14, "top": 0.04, "products": 0.14}, "top's_imaginary_wavenumber_with_the_rest_of_the_film_held_per_cm": 659, "bare_film": {"M's_neighbours_Å": "O 1.73, O 1.78, O 1.79, O 1.79", "X's_neighbours_Å": "Al 1.73, Al 1.82, Al 1.85", "angles_at_X_from_M_degrees": [127, 134], "distances_Å": {"M–X": 1.73}, "Bader_charges": {"M": 2.49, "X": -1.66}, "gap_at_Γ_eV": {"r²SCAN+rVV10": 4.36, "PBE0-D3(BJ)": 6.29}}, "before the top": {"distances_Å": {"M–X": 1.72, "M–Y": 2.87, "Y–H": 1.02, "X–H": 1.56}, "Bader_charges": {"M": 2.48, "X": -1.6, "Y": -1.32, "H": 0.66}, "Y's_neighbours_Å": "H 1.02, C 1.42, Al 1.96", "other_bonds_changed": {"made": {"Al–O(Y)": 1, "Al–O": 2}, "parted": {"Al–O": 1, "Al–O(X)": 1}}, "gap_at_Γ_eV": {"r²SCAN+rVV10": 4.42, "PBE0-D3(BJ)": 6.34}}, "top": {"distances_Å": {"M–X": 1.77, "M–Y": 2.02, "Y–H": 1.19, "X–H": 1.25}, "Bader_charges": {"M": 2.5, "X": -1.55, "Y": -1.3, "H": 0.61}, "other_bonds_changed": {"made": {"Al–O": 2}, "parted": {"Al–O": 1, "Al–O(X)": 1}}, "gap_at_Γ_eV": {"r²SCAN+rVV10": 4.44, "PBE0-D3(BJ)": 6.35}}, "products": {"distances_Å": {"M–X": 1.83, "M–Y": 1.86, "Y–H": 2.33, "X–H": 0.97}, "Bader_charges": {"M": 2.51, "X": -1.48, "Y": -1.35, "H": 0.62}, "Y's_neighbours_Å": "C 1.40, Al 1.86", "other_bonds_changed": {"made": {"Al–O": 2}, "parted": {"Al–O": 1, "Al–O(X)": 1}}, "gap_at_Γ_eV": {"r²SCAN+rVV10": 4.21, "PBE0-D3(BJ)": 6.08}}, "atoms_about_M_at_the_top_Å": "Al(M) 0.00 0.00 0.00; O(X) -1.07 1.41 -0.03; O 0.50 -0.21 -1.72; O 1.49 0.74 0.71; O 0.18 -1.22 1.33; H(H) -1.77 0.48 -0.45; O(Y) -1.82 -0.71 -0.50; Al 1.51 -0.33 2.18; C -2.40 -1.03 0.75; H -2.41 -0.12 1.36; H -1.78 -1.76 1.25; Al -0.92 3.17 0.15; O -0.09 3.04 1.91; H -3.41 -1.40 0.63; O -3.15 0.94 -2.46; O -2.28 3.31 -1.21; Al -3.63 2.05 -1.02; O -2.75 -1.84 -2.78; O -4.29 0.37 -0.49; Al -3.86 -0.64 -1.88", "rates": {"25 °C": {"log10_prefactor_per_s": 14.5, "log10_rate_once_there_per_s": 8.9, "log10_rate_at_1_bar_per_s": -17.1, "its_range_over_the_methods": [-25.6, -16.4], "free_energy_of_reaction_eV": 1.37}, "400 °C": {"log10_prefactor_per_s": 13.9, "log10_rate_once_there_per_s": 11.4, "log10_rate_at_1_bar_per_s": -6.0, "its_range_over_the_methods": [-9.8, -5.7], "free_energy_of_reaction_eV": 2.13}, "900 °C": {"log10_prefactor_per_s": 13.7, "log10_rate_once_there_per_s": 12.3, "log10_rate_at_1_bar_per_s": -2.0, "its_range_over_the_methods": [-4.2, -1.9], "free_energy_of_reaction_eV": 3.1}}}, "doubts": ["Some of these results are doubtful; see the notes after them."], "notes_on_the_results": {"doubts": ["With the gas taken from the path's start, the film relaxes to a form 0.14 eV over its first, so energies over the bare film may be too high by as much, and the barrier off by as much."]}}, {"cell": 3, "atoms_M_and_X": [17, 50], "chosen_for": "low products", "outcome": "Once put beside the bond, the molecule falls apart with no barrier. It was let go from a structure that the potential had relaxed with the molecule held together, which is no minimum, and which r²SCAN+rVV10 at 400 eV puts about 1.2 eV over the free gas. M and X stay bonded in the products.", "over_the_free_gas_and_the_bare_film_eV": {"products": {"r²SCAN+rVV10": -0.11, "r²SCAN": 0.37, "rev-vdW-DF2": 0.42, "PBE0-D3(BJ)": -0.22}}, "r²SCAN+rVV10": {"zero-point_energies_to_add_eV": {"products": 0.15}, "bare_film": {"M's_neighbours_Å": "O 1.72, O 1.75, O 1.79, O 1.79", "X's_neighbours_Å": "Al 1.72, Al 1.83, Al 1.97", "angles_at_X_from_M_degrees": [127, 148], "distances_Å": {"M–X": 1.72}, "Bader_charges": {"M": 2.48, "X": -1.66}, "gap_at_Γ_eV": {"r²SCAN+rVV10": 4.31, "PBE0-D3(BJ)": 6.23}}, "products": {"distances_Å": {"M–X": 1.78, "M–Y": 1.85, "Y–H": 3.05, "X–H": 0.97}, "Bader_charges": {"M": 2.5, "X": -1.49, "Y": -1.43, "H": 0.63}, "Y's_neighbours_Å": "C 1.39, Al 1.85, Al 1.86", "other_bonds_changed": {"made": {"Al–O(Y)": 1, "Al–O": 1}, "parted": {"Al–O(X)": 1}}, "gap_at_Γ_eV": {"r²SCAN+rVV10": 4.63, "PBE0-D3(BJ)": 6.5}}, "atoms_about_M_in_the_products_Å": "Al(M) 0.00 0.00 0.00; O(X) -0.28 1.51 -0.90; O -1.31 0.12 1.22; O 1.40 -1.12 -0.17; O(Y) 1.27 0.81 1.09; O -1.20 -0.89 -1.11; H(H) -1.08 1.90 -0.52; Al 2.09 -0.80 1.55; Al -2.47 -1.33 0.09; H -0.10 1.72 2.23; C 0.94 1.88 1.89; O 0.55 -1.39 2.42; O 2.23 1.54 -1.71; H 0.99 2.79 1.32; Al 0.85 2.80 -1.58; Al -2.92 1.06 1.69; H 1.62 1.93 2.75; O 3.71 0.18 0.55; Al 3.38 1.66 -0.33; O -2.40 2.70 1.42; O -0.30 3.91 -0.43; O -2.85 2.24 -1.66; O 0.06 2.47 -3.21; O 2.83 3.12 0.33; O 3.01 -0.02 3.02; Al -1.67 2.63 -2.95; Al -1.40 4.03 0.97", "rates": {"25 °C": {"free_energy_of_reaction_eV": 0.62}, "400 °C": {"free_energy_of_reaction_eV": 1.38}, "900 °C": {"free_energy_of_reaction_eV": 2.36}}}}, {"cell": 3, "atoms_M_and_X": [36, 95], "chosen_for": "being typical", "outcome": "The path has one saddle. The barrier counts from another minimum of the molecule's, which lies 0.46 eV under the path's start. The molecule rests on another atom than M, and the barrier includes its move from there, where it may split more easily. The products' lowest form is 0.34 eV under the path's own end.", "over_the_free_gas_and_the_bare_film_eV": {"before the top": {"r²SCAN+rVV10": 3.59, "r²SCAN": 4.13, "rev-vdW-DF2": 3.68, "PBE0-D3(BJ)": 3.54}, "top": {"r²SCAN+rVV10": 5.05, "r²SCAN": 5.61, "rev-vdW-DF2": 4.95, "PBE0-D3(BJ)": 5.06}, "products": {"r²SCAN+rVV10": 4.13, "r²SCAN": 4.68, "rev-vdW-DF2": 4.18, "PBE0-D3(BJ)": 4.07}}, "barrier_eV": {"r²SCAN+rVV10": 1.46, "r²SCAN": 1.49, "rev-vdW-DF2": 1.27, "PBE0-D3(BJ)": 1.52}, "r²SCAN+rVV10": {"zero-point_energies_to_add_eV": {"before the top": 0.19, "top": 0.1, "products": 0.21}, "top's_imaginary_wavenumber_with_the_rest_of_the_film_held_per_cm": 743, "bare_film": {"M's_neighbours_Å": "O 1.69, O 1.76, O 1.77, O 1.81", "X's_neighbours_Å": "Al 1.79, Al 1.81, Al 1.97, Al 2.03", "angles_at_X_from_M_degrees": [105, 106, 109], "distances_Å": {"M–X": 1.81}, "Bader_charges": {"M": 2.48, "X": -1.7}, "gap_at_Γ_eV": {"r²SCAN+rVV10": 4.31, "PBE0-D3(BJ)": 6.23}}, "before the top": {"distances_Å": {"M–X": 1.87, "M–Y": 2.77, "Y–H": 0.99, "X–H": 4.43}, "Bader_charges": {"M": 2.48, "X": -1.7, "Y": -1.28, "H": 0.65}, "Y's_neighbours_Å": "H 0.99, C 1.43, Al 2.16", "other_bonds_changed": {"made": {"Al–O": 6, "Al–O(Y)": 1}, "parted": {"Al–O": 1}}, "gap_at_Γ_eV": {"r²SCAN+rVV10": 4.3, "PBE0-D3(BJ)": 6.19}}, "top": {"distances_Å": {"M–X": 2.95, "M–Y": 1.96, "Y–H": 1.09, "X–H": 1.34}, "Bader_charges": {"M": 2.5, "X": -1.6, "Y": -1.39, "H": 0.66}, "other_bonds_changed": {"made": {"Al–O": 10, "Al–O(Y)": 1, "Al(M)–O": 1}, "parted": {"Al–O": 2}}, "gap_at_Γ_eV": {"r²SCAN+rVV10": 4.08, "PBE0-D3(BJ)": 6.0}}, "products": {"distances_Å": {"M–X": 3.04, "M–Y": 1.81, "Y–H": 3.05, "X–H": 0.98}, "Bader_charges": {"M": 2.49, "X": -1.54, "Y": -1.42, "H": 0.66}, "Y's_neighbours_Å": "C 1.40, Al 1.81, Al 1.81", "other_bonds_changed": {"made": {"Al–O": 11, "Al–O(Y)": 1}, "parted": {"Al–O": 4}}, "gap_at_Γ_eV": {"r²SCAN+rVV10": 4.09, "PBE0-D3(BJ)": 6.01}}, "atoms_about_M_at_the_top_Å": "Al(M) 0.00 0.00 0.00; O -0.02 -0.65 -1.59; O -1.73 0.07 0.39; O 1.53 0.32 0.95; O(Y) -0.21 -1.47 1.28; O -0.12 1.97 -0.03; H(H) -0.42 -2.26 0.57; H -0.63 0.00 2.62; Al -1.87 1.91 0.51; C -0.94 -1.02 2.42; Al 1.31 2.25 1.11; O 2.53 0.36 -1.37; O(X) 0.52 -2.90 -0.15; Al -2.80 -1.32 -0.09; H -2.00 -1.10 2.25; Al 1.22 -2.67 1.62; O 2.77 -2.08 0.40; Al 1.91 -2.86 -1.25; H -0.60 -1.67 3.21; O -2.16 -2.98 -0.39; Al -0.67 -3.39 -1.39; O 1.50 -1.58 3.07; O 0.75 -3.32 -2.59; O -0.20 -3.92 2.26; O 2.18 -4.15 1.85; O -0.71 -5.03 -0.76; O 2.58 -4.41 -0.78", "rates": {"25 °C": {"log10_prefactor_per_s": 14.3, "log10_rate_once_there_per_s": -10.4, "log10_rate_at_1_bar_per_s": -84.3, "its_range_over_the_methods": [-93.8, -82.7], "free_energy_of_reaction_eV": 4.93}, "400 °C": {"log10_prefactor_per_s": 13.6, "log10_rate_once_there_per_s": 2.6, "log10_rate_at_1_bar_per_s": -36.1, "its_range_over_the_methods": [-40.3, -35.4], "free_energy_of_reaction_eV": 5.76}, "900 °C": {"log10_prefactor_per_s": 13.4, "log10_rate_once_there_per_s": 7.1, "log10_rate_at_1_bar_per_s": -19.6, "its_range_over_the_methods": [-22.0, -19.2], "free_energy_of_reaction_eV": 6.82}}}, "doubts": ["Some of these results are doubtful; see the notes after them."], "notes_on_the_results": {"doubts": ["With the gas taken from the path's start, the film relaxes to a form 0.43 eV over its first, so energies over the bare film may be too high by as much, and the barrier off by as much.", "The path's stretches weren't all joined by saddles' own descents, so it may have a further hump."]}}, {"cell": 3, "atoms_M_and_X": [37, 104], "chosen_for": "a low top", "outcome": "The path has one saddle. With the rest of the film held, the reacting atoms have no unstable vibration at the top, so their softest stands in for it, and any rate is rougher. With the final settings and zero-point energies next to no barrier is left, so it has no rate. The products' lowest form is 0.50 eV under the path's own end. M and X stay bonded in the products.", "over_the_free_gas_and_the_bare_film_eV": {"before the top": {"r²SCAN+rVV10": 1.04, "r²SCAN": 1.54, "rev-vdW-DF2": 1.37, "PBE0-D3(BJ)": 0.98}, "top": {"r²SCAN+rVV10": 1.09, "r²SCAN": 1.59, "rev-vdW-DF2": 1.4, "PBE0-D3(BJ)": 1.03}, "products": {"r²SCAN+rVV10": 0.57, "r²SCAN": 1.07, "rev-vdW-DF2": 0.91, "PBE0-D3(BJ)": 0.52}}, "barrier_eV": {"r²SCAN+rVV10": 0.05, "r²SCAN": 0.04, "rev-vdW-DF2": 0.03, "PBE0-D3(BJ)": 0.06}, "r²SCAN+rVV10": {"zero-point_energies_to_add_eV": {"before the top": 0.15, "top": 0.06, "products": 0.14}, "bare_film": {"M's_neighbours_Å": "O 1.81, O 1.83, O 1.83, O 1.88, O 2.08", "X's_neighbours_Å": "Al 1.75, Al 1.77, Al 2.08", "angles_at_X_from_M_degrees": [88, 125], "distances_Å": {"M–X": 2.08}, "Bader_charges": {"M": 2.51, "X": -1.67}, "gap_at_Γ_eV": {"r²SCAN+rVV10": 4.31, "PBE0-D3(BJ)": 6.23}}, "before the top": {"distances_Å": {"M–X": 2.42, "M–Y": 2.11, "Y–H": 1.01, "X–H": 1.61}, "Bader_charges": {"M": 2.51, "X": -1.63, "Y": -1.35, "H": 0.64}, "Y's_neighbours_Å": "H 1.01, C 1.41, Al 2.00, Al 2.11", "other_bonds_changed": {"made": {"Al–O(Y)": 1}}, "gap_at_Γ_eV": {"r²SCAN+rVV10": 4.52, "PBE0-D3(BJ)": 6.42}}, "top": {"distances_Å": {"M–X": 2.55, "M–Y": 2.02, "Y–H": 1.22, "X–H": 1.19}, "Bader_charges": {"M": 2.51, "X": -1.57, "Y": -1.36, "H": 0.61}, "other_bonds_changed": {"made": {"Al–O(Y)": 1}}, "gap_at_Γ_eV": {"r²SCAN+rVV10": 4.46, "PBE0-D3(BJ)": 6.37}}, "products": {"distances_Å": {"M–X": 2.4, "M–Y": 1.9, "Y–H": 3.45, "X–H": 0.98}, "Bader_charges": {"M": 2.52, "X": -1.54, "Y": -1.42, "H": 0.67}, "Y's_neighbours_Å": "C 1.40, Al 1.90, Al 1.90", "other_bonds_changed": {"made": {"Al–O(Y)": 1, "Al–O": 1}}, "gap_at_Γ_eV": {"r²SCAN+rVV10": 4.37, "PBE0-D3(BJ)": 6.28}}, "atoms_about_M_at_the_top_Å": "Al(M) 0.00 0.00 0.00; O -1.45 -0.48 0.83; O 1.06 -1.46 -0.18; O -0.52 0.00 -1.79; O 1.02 0.88 1.34; O(Y) -0.60 1.85 -0.55; H(H) 0.58 1.80 -0.82; O(X) 1.72 1.55 -1.06; Al 2.56 1.25 0.49; Al -1.98 1.18 -1.76; C -0.87 2.92 0.33; H -0.12 2.93 1.12; H -1.86 2.69 0.73; O -3.16 1.22 -0.39; H -0.86 3.84 -0.23; Al 1.65 2.96 -2.15; O 0.46 2.63 -3.40; O -2.17 2.49 -2.91; O 0.95 4.24 -1.33; O 3.74 2.47 0.89; O 3.28 3.10 -2.69", "rates": {"25 °C": {"free_energy_of_reaction_eV": 1.29}, "400 °C": {"free_energy_of_reaction_eV": 2.06}, "900 °C": {"free_energy_of_reaction_eV": 3.04}}}, "doubts": ["Some of these results are doubtful; see the notes after them."], "notes_on_the_results": {"doubts": ["The path's own end is only 0.01 eV under its top, so the way on to the products' lowest form may pass higher."]}}], "run_times": ["r²SCAN+rVV10 relaxation of the film alone, in VASP, 3 runs (110 atoms): 119 to 205 s each on 16 vCPUs (AMD EPYC, Intel Xeon).", "a search for the reaction's paths with the learned potential PET-MAD and D3(BJ), 3 runs (116 atoms): 6,502 to 10,285 s each on 8 vCPUs (AMD EPYC).", "r²SCAN+rVV10 search for the saddle and its two sides, in VASP, with the learned potential PET-MAD choosing the steps, 6 runs (116 atoms): 668 to 2,703 s each on 16 vCPUs (AMD EPYC, Intel Xeon).", "r²SCAN+rVV10 relaxation of the products, in VASP, with the learned potential PET-MAD choosing the steps, 6 runs (116 atoms): 165 to 412 s each on 16 vCPUs (AMD EPYC, Intel Xeon).", "r²SCAN+rVV10 relaxation of the film once the gas is taken out, in VASP, with the learned potential PET-MAD choosing the steps, 7 runs (110 atoms): 185 to 637 s each on 16 vCPUs (AMD EPYC, Intel Xeon).", "a search for the molecule's other poses with the learned potential PET-MAD and D3(BJ), 4 runs (116 atoms): 105 to 174 s each on 4 vCPUs (AMD EPYC).", "single points in r²SCAN+rVV10, then rev-vdW-DF2, then r²SCAN, then PBE0-D3(BJ), in VASP, 18 runs (6 to 116 atoms): 226 to 1,720 s each on 16 vCPUs (AMD EPYC, Intel Xeon).", "r²SCAN+rVV10 vibrations of the reacting atoms, by finite differences, in VASP, 20 runs (110 to 116 atoms): 375 to 2,178 s each on 16 vCPUs (AMD EPYC, Intel Xeon).", "r²SCAN+rVV10 single points with no spin, opposed spins and as a triplet, in VASP, 10 runs (116 atoms): 326 to 811 s each on 16 vCPUs (AMD EPYC, Intel Xeon).", "r²SCAN+rVV10 relaxation of the intact molecule, in VASP, with the learned potential PET-MAD choosing the steps (116 atoms): 223 s on 16 vCPUs (Intel Xeon).", "r²SCAN+rVV10 relaxation and vibrations of the free gas, in VASP (6 atoms): 964 s on 16 vCPUs (AMD EPYC)."]}